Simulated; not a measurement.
{"formula": "Ba2CuAgN", "space_group": "P2_1/m", "property": "orbital make-up of the electronic states", "method": {"name": "r²SCAN+rVV10, with Löwdin's projections of the states", "program": "our DFT code", "known_error": "In our tests on 61 crystals, our DFT code and VASP agreed within 0.05 eV on a centre and 1 point on a share nine times in ten, but another choice of orbitals often changes a share by 10 to 60% of itself, and typically moves a centre by 0.1 eV, or by 0.3 for an early metal's d and 0.7 for a metal's p."}, "notes": ["Our DFT code projects the states on free atoms' orbitals, made orthogonal by Löwdin's method, and our own script averages over energy, so counts and shares are approximate.", "A shell's centre is the mean energy of the middle 80% of its filled states, over all its element's atoms, and its marks are the means around their 10% and 90% points. Its count includes its share of the bonds, so a formally empty shell has one too.", "What a shell has below the lowest energy that is counted, as in the 2s bands of N, O and F, is left out, so its count can be short.", "Energies are from the Fermi level, and states are counted down to −12 eV, or −17 for Ba 5p. A shell may have gaps between its marks, so its centre is a mean and needn't be a level. Weight in a distant band can pull a mark far out, and the centre too.", "Densities of states are of both spins, and are converged to about 5%, except beside narrow peaks and in dips. Those at the Fermi level are averaged over about 0.1 eV, so beside a steep edge they take in its tail.", "The rest of the states lies in shells that aren't named, such as most elements' outer s, or in no orbital, as between the atoms. Most metals' empty p shells aren't projected on, so their neighbours' counts and shares take in part of that weight.", "The empty d shell of Ba is projected on for the shares, and not for the counts.", "The d shell of Ba is wide enough to take in part of the neighbours' states, so its weight at the Fermi level can be too high.", "These states are calculated without spin–orbit coupling, which would split Ba 5p."], "structure": {"cell": {"a": 6.918, "b": 4.261, "c": 9.285, "beta": 109.7}, "sites": [["Ba", "2e", 0.1877, 0.25, 0.367], ["Ba", "2e", 0.2162, 0.25, 0.9693], ["Cu", "2e", 0.5369, 0.25, 0.7478], ["Ag", "2e", 0.6757, 0.25, 0.3096], ["N", "2e", 0.8216, 0.25, 0.8337]], "relaxed_in": "r²SCAN+rVV10", "starting_structure": "a calculated one from the Alexandria database"}, "values": {"filled_shells": {"Ba 5p": {"electrons_per_atom": 6.0, "centre_eV": -13.72, "lower_mark_eV": -14.6, "upper_mark_eV": -12.8}, "Cu 3d": {"electrons_per_atom": 9.7, "centre_eV": -3.17, "lower_mark_eV": -4.1, "upper_mark_eV": -1.8}, "Ag 4d": {"electrons_per_atom": 9.9, "centre_eV": -5.24, "lower_mark_eV": -5.5, "upper_mark_eV": -4.6}, "N 2p": {"electrons_per_atom": 4.6, "centre_eV": -2.42, "lower_mark_eV": -4.0, "upper_mark_eV": -1.2}}, "states_at_the_fermi_level_per_eV_per_atom": 0.27, "mean_states_per_eV_per_atom_in_ranges_from_the_fermi_level": {"−1.5 to 0 eV": 0.37, "−0.3 to 0 eV": 0.31, "0 to 0.3 eV": 0.35, "0 to 1.5 eV": 0.69}, "shares_at_the_fermi_level_percent": {"Ba 5d": 46, "N 2p": 11, "Cu 3d": 6, "Ag 4d": 1, "the rest": 36}, "states_at_the_fermi_level_per_eV_per_atom_of_its_element": {"Ba 5d": 0.31, "Cu 3d": 0.078, "Ag 4d": 0.017, "N 2p": 0.15}}, "ground_state": {"method": "r²SCAN+rVV10", "program": "our DFT code", "energy_above_hull_meV_per_atom": 92, "magnetic_order": "none"}, "notes_on_the_results": {"notes": ["Within 1.5 eV of the Fermi level the density of states, per eV and atom and averaged over about 0.1 eV, is highest (1.87) at the lower end of that range. Within 1.5 eV of the Fermi level it is lowest (0.085) at −0.85 eV."]}, "run_times": {"this_property": ["Our DFT code, r²SCAN+rVV10 single point with density of states, 2 runs (10 atoms, 192 k-points, 1,280-point k-mesh for the density of states): 41 to 47 s each on 16 vCPUs (AMD EPYC).", "Of these, the runs added for the analysis of the shells (methods run: r²SCAN+rVV10) used 13 vCPU-minutes.", "Of these, the runs added for the analysis of the Fermi level (methods run: r²SCAN+rVV10) used 11 vCPU-minutes.", "A calculation may also rest on runs that weren't added for it."]}}